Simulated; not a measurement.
{"formula": "TaNb3Zn8", "space_group": "P3m1", "property": "orbital make-up of the electronic states", "method": {"name": "r²SCAN, with Löwdin's projections of the states", "program": "our DFT code", "known_error": "In our tests on 61 crystals, our DFT code and VASP agreed within 0.05 eV on a centre and 1 point on a share nine times in ten, but another choice of orbitals often changes a share by 10 to 60% of itself, and typically moves a centre by 0.1 eV, or by 0.3 for an early metal's d and 0.7 for a metal's p."}, "notes": ["Our DFT code projects the states on free atoms' orbitals, made orthogonal by Löwdin's method, and our own script averages over energy, so counts and shares are approximate.", "A shell's centre is the mean energy of the middle 80% of its filled states, over all its element's atoms, and its marks are the means around their 10% and 90% points. Its count includes its share of the bonds, so a formally empty shell has one too.", "In our tests against measurement (in arXiv:1505.05245 and arXiv:2007.11150), r²SCAN put the d states of Zn and Cd 1.6 to 3.2 eV too high.", "Energies are from the Fermi level, and states are counted down to −17 eV. A shell may have gaps between its marks, so its centre is a mean and needn't be a level. Weight in a distant band can pull a mark far out, and the centre too.", "Densities of states are of both spins, and are converged to about 5%, except beside narrow peaks and in dips. Those at the Fermi level are averaged over about 0.1 eV, so beside a steep edge they take in its tail.", "The rest of the states lies in shells that aren't named, such as most elements' outer s, or in no orbital, as between the atoms. Most metals' empty p shells aren't projected on, so their neighbours' counts and shares take in part of that weight.", "These states are calculated without spin–orbit coupling, which would split Ta 5d."], "structure": {"cell": {"a": 5.026, "c": 8.058}, "sites": [["Ta", "1a", 0, 0, 0], ["Nb", "1a", 0, 0, 0.3626], ["Nb", "1b", "1/3", "2/3", 0.4999], ["Nb", "1b", "1/3", "2/3", 0.8628], ["Zn", "1c", "2/3", "1/3", 0.4311], ["Zn", "1c", "2/3", "1/3", 0.9313], ["Zn", "3d", 0.4942, 0.5058, 0.1809], ["Zn", "3d", 0.8392, 0.1608, 0.6815]], "relaxed_in": "r²SCAN", "starting_structure": "a guess, made by putting other elements into another crystal's structure, and relaxing or resizing it with learned potentials"}, "values": {"filled_shells": {"Ta 5d": {"electrons_per_atom": 4.5, "centre_eV": -1.41, "lower_mark_eV": -5.2, "upper_mark_eV": -0.3}, "Nb 4d": {"electrons_per_atom": 4.8, "centre_eV": -1.37, "lower_mark_eV": -5.1, "upper_mark_eV": -0.3}, "Zn 3d": {"electrons_per_atom": 9.9, "centre_eV": -7.28, "lower_mark_eV": -8.0, "upper_mark_eV": -6.6}}, "states_at_the_fermi_level_per_eV_per_atom": 0.37, "mean_states_per_eV_per_atom_in_ranges_from_the_fermi_level": {"−1.5 to 0 eV": 0.89, "−0.3 to 0 eV": 0.85, "0 to 0.3 eV": 0.18, "0 to 1.5 eV": 0.28}, "shares_at_the_fermi_level_percent": {"Nb 4d": 55, "Ta 5d": 18, "Zn 3d": 2, "the rest": 25}, "states_at_the_fermi_level_per_eV_per_atom_of_its_element": {"Ta 5d": 0.77, "Nb 4d": 0.8, "Zn 3d": 0.012}}, "ground_state": {"method": "r²SCAN", "program": "our DFT code", "energy_above_hull_meV_per_atom": 3, "magnetic_order": "none"}, "notes_on_the_results": {"notes": ["Within 1.5 eV of the Fermi level the density of states, per eV and atom and averaged over about 0.1 eV, is highest (1.36) at −0.35 eV. It stays above half of that from −1.03 to −0.12 eV. Within 1.5 eV of the Fermi level it is lowest (0.15) at +0.15 eV."]}, "run_times": {"this_property": ["Our DFT code, r²SCAN single point with density of states (12 atoms, 320 k-points, 1,800-point k-mesh for the density of states): 37 s on 16 vCPUs (AMD EPYC)."]}}